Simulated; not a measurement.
{"formula": "LiLaCe2N4", "space_group": "Cmcm", "property": "Bader charges", "method": {"name": "r²SCAN, with Bader's analysis of the density", "program": "our DFT code", "known_error": "In our tests on over 100 crystals, our DFT code's and VASP's mean charges of an element differed by 0.01 e in the median, and by about 0.3 e at most, in perchlorates, where our DFT code's match a calculation with all the electrons."}, "notes": ["Sites are numbered by element in the order of the structure's list, and are given only where an element's atoms differ by 0.05 e or more.", "A Bader charge is not an oxidation state: in a salt it's usually smaller, and in an alloy it also counts how the atoms share the space.", "Our own script averages the atoms' charges, and gives any maximum of the density on a bond between two like atoms of a non-metal or metalloid to those atoms."], "values": {"mean_charges_e": {"Li": 0.84, "La": 1.88, "Ce": 1.98, "N": -1.67}, "charges_of_unlike_sites_e": {"N1": -1.61, "N2": -1.74, "N3": -1.67}, "mean_basin_volumes_Å3": {"Li": 2.9, "La": 20.3, "Ce": 16.5, "N": 15.7}}, "structure": {"cell": {"a": 3.57, "b": 11.562, "c": 11.541}, "sites": [["Li", "4c", 0, 0.162, 0.25], ["La", "4c", 0, 0.897, 0.25], ["Ce", "8f", 0, 0.368, 0.5582], ["N", "4a", 0, 0, 0], ["N", "4c", 0, 0.5519, 0.25], ["N", "8f", 0, 0.2618, 0.1118]], "relaxed_in": "r²SCAN", "starting_structure": "a calculated one from the Alexandria database"}, "ground_state": {"method": "r²SCAN", "program": "our DFT code", "energy_above_hull_meV_per_atom": 0, "magnetic_order": "none"}, "notes_on_the_results": {"notes": ["The remaining notes are on the crystal's structure and ground state.", "At its size, the gap in r²SCAN is typically 20 to 40% too narrow, by our tests, and can be under half the real one."]}, "run_times": {"this_property": ["Our DFT code, r²SCAN single point with Bader charges (16 atoms, 192 k-points): 2.0 min on 4 vCPUs (Intel Xeon)."]}}